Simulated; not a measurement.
{"material": "amorphous SiO₂/largely crystalline HfO₂ with an oxide layer of 50% Ca and 50% La", "family": "dipole layers between amorphous silica and largely crystalline hafnia", "design": {"dopant": "Ca", "codopant": "La", "share": 50}, "added_cations_1e14_per_cm2": {"Ca": 3.63, "La": 3.63}, "method": "Learned potentials made this structure. NEP89 quenched the two films, and PET-MAD relaxed them, and then, with every mass set to 25 u, melted the middle of the stack at 5000 K, held it at 3200 K for 4.5 ps, cooled it to 1400 K in 9 ps and then to 100 K, and relaxed it. r²SCAN at 500 eV (PAW, Γ point, dipole correction) then relaxed it for up to 12 steps, towards 0.12 eV/Å. Atoms tagged 0 stayed where the potentials put them, and those tagged 2 moved as one body. The undoped stacks' and crystalline oxides' values were calculated beforehand in the DFT code, with the same PAW files. A threshold shift is the vacuum step of a blank, which is the same stack with a layer of HfO₂, less this stack's.", "check_against_measurements": "This method missed its check: for six elements, differences between mean shifts were 0.32 V off, where 0.25 was allowed and predicting no change gives 0.44. That supports a large change's direction, and not its size. The other quantities are unchecked. No measured shift was compared for Ca.", "limits": "There is no silicon channel, gate metal or fixed charge, and the layer was put at the interface by hand. The potentials have no explicit long-range electrostatics. PET-MAD's energies favour large dipoles more than r²SCAN's do, so it probably exaggerates differences between layers. The slab's free faces can set its gap. The melt's height is fixed by an assumed volume for each oxide, which the added thickness mostly repeats.", "note": "This is one small glass. Its step scatters from glass to glass by 0.6 to 1.2 V, depending on the layer, so only the mean of many is a prediction. A state's shares are as the DFT code divides it among the atoms, and another division would give other shares.", "zero_of_the_shifts": "The blank only adds HfO₂ to HfO₂, which should shift nothing, yet its vacuum step lies 0.26 ± 0.05 V from that of the stack with no layer, for an unknown cause. So the zero of these shifts is unsure by about that much, and those from the blank were mostly more negative than the measured ones.", "threshold_shift_of_all_cells_V": {"mean": -0.722, "standard_error": 0.076, "cells": 127, "mean_from_the_stack_with_no_layer": -0.454}, "r2SCAN": {"vacuum_step_hafnia_less_silica_eV": -0.072, "slab_gap_eV": 3.519, "highest_filled_state_shares": {"Si": 0.0, "O": 0.95, "Hf": 0.04, "La": 0.0, "Ca": 0.0}, "lowest_empty_state_shares": {"Si": 0.04, "O": 0.48, "Hf": 0.02, "La": 0.28, "Ca": 0.18}, "threshold_shift_V": -1.472, "largest_force_left_eV_per_angstrom": 0.097, "dopants": {"Ca": {"effective_coordination_number": 4.72, "oxygen_bond_angstrom": 2.282, "share_of_its_oxygens_on_Si": 0.33, "share_of_its_oxygens_on_Hf": 0.72}, "La": {"effective_coordination_number": 4.84, "oxygen_bond_angstrom": 2.379, "share_of_its_oxygens_on_Si": 0.58, "share_of_its_oxygens_on_Hf": 0.58}}, "Si_O_Si_bridges": 41, "oxygens_on_one_Si": 14, "O_O_bonds": 0}, "structure_from_the_learned_potentials": {"cell_angstrom": [10.5, 10.5, 29.0], "elements": "Si O Si Si Si O O O O Si O O Si O O O O O Si O O Si O O Si Si O Si O Si O O O O Si O O Si O Si O O O Si Si O Si Si Si O Si O O O Si O O O O O O O O Si O O O O O Si O O Hf O Hf O O O O O O Hf O O O Hf Hf O Hf O O Hf Hf Hf O O Hf O Hf O O Hf Hf Hf O Hf O O O Hf O O Hf Hf Hf O O O O O O Hf O O Hf O O O O O O O O O O Hf O O Hf Hf O O O O La La O O O La O La Ca O O Ca O Ca O Ca O O", "tags": "000010011100010000011100110110011101101110000110110000111001101111001000221212122212212122222111211121122122221122122121122111222221111112111111111111111111111111", "positions_angstrom": [[8.664, 9.329, 6.24], [10.185, 8.838, 6.179], [7.684, 6.596, 6.093], [7.259, 2.282, 8.519], [5.994, 6.918, 13.209], [2.057, 10.131, 6.161], [5.978, 1.662, 7.725], [2.63, 6.091, 11.484], [6.661, 5.453, 13.15], [2.791, 2.331, 9.12], [9.453, 3.037, 5.246], [3.985, 9.291, 7.636], [4.941, 5.082, 6.266], [9.882, 9.947, 9.943], [10.035, 4.465, 7.495], [1.264, 8.725, 8.225], [8.048, 9.364, 7.76], [1.68, 3.224, 8.292], [7.469, 8.053, 8.559], [2.632, 1.545, 10.557], [3.677, 7.32, 9.573], [4.524, 10.093, 16.697], [6.226, 5.941, 5.75], [8.746, 0.332, 5.629], [5.236, 4.335, 9.18], [4.088, 6.478, 10.894], [8.416, 2.32, 7.403], [8.288, 10.225, 10.339], [4.122, 3.197, 9.297], [5.539, 1.998, 6.179], [4.389, 0.881, 5.909], [9.75, 9.422, 13.974], [0.412, 7.463, 10.382], [7.745, 1.103, 9.566], [3.386, 0.126, 6.95], [4.915, 7.083, 14.414], [0.669, 4.953, 9.99], [2.026, 5.938, 6.113], [7.581, 5.224, 16.085], [3.085, 10.489, 10.946], [6.743, 3.675, 9.173], [6.88, 1.986, 5.256], [7.811, 8.13, 5.492], [4.512, 8.522, 8.937], [0.859, 4.606, 8.409], [7.856, 0.065, 11.86], [8.789, 6.27, 16.23], [1.22, 8.806, 6.603], [8.281, 8.826, 14.334], [5.051, 5.244, 10.492], [9.922, 4.499, 5.866], [8.8, 5.603, 5.471], [1.813, 5.718, 7.714], [5.887, 7.891, 8.419], [0.981, 6.117, 11.12], [1.845, 8.544, 15.933], [7.192, 8.062, 13.302], [4.932, 5.23, 7.87], [3.539, 5.602, 5.648], [1.816, 9.552, 10.673], [3.349, 0.018, 12.556], [0.9, 5.006, 5.35], [4.381, 9.76, 10.148], [0.66, 8.93, 9.746], [7.691, 8.668, 10.054], [5.043, 7.319, 11.915], [4.967, 3.49, 5.955], [1.839, 7.519, 5.86], [0.395, 5.972, 12.596], [8.409, 1.913, 5.832], [7.998, 6.759, 7.707], [3.024, 1.074, 8.194], [6.246, 5.167, 22.228], [7.357, 3.417, 21.938], [4.61, 10.424, 19.678], [10.079, 10.414, 21.74], [0.79, 6.871, 18.114], [7.688, 1.668, 23.752], [8.692, 5.167, 19.901], [4.879, 1.664, 23.704], [10.078, 3.41, 21.736], [3.581, 10.414, 23.327], [5.197, 4.56, 15.544], [2.109, 10.413, 21.935], [7.359, 10.419, 21.938], [1.916, 8.612, 18.268], [0.994, 1.664, 22.217], [3.478, 5.15, 19.788], [0.996, 8.664, 22.22], [2.437, 8.665, 23.749], [2.436, 1.667, 23.743], [8.833, 3.414, 23.325], [0.996, 5.163, 22.218], [9.812, 3.385, 19.657], [0.767, 1.698, 20.014], [0.78, 10.372, 18.136], [6.246, 8.668, 22.226], [8.661, 3.123, 14.548], [9.884, 6.902, 19.638], [5.993, 5.203, 20.108], [4.83, 10.417, 21.744], [4.652, 6.927, 19.611], [2.046, 5.16, 18.371], [8.833, 10.416, 23.327], [7.69, 5.165, 23.754], [1.871, 1.664, 18.292], [10.131, 1.665, 23.696], [4.88, 5.166, 23.702], [2.108, 6.914, 21.936], [6.243, 1.667, 22.227], [7.364, 10.072, 14.85], [5.902, 3.5, 18.138], [3.582, 6.913, 23.328], [3.579, 3.414, 23.327], [9.764, 10.412, 19.559], [10.076, 6.913, 21.736], [4.88, 8.664, 23.699], [8.756, 8.581, 19.656], [2.436, 5.164, 23.748], [3.385, 1.547, 19.682], [3.414, 8.71, 19.68], [8.836, 6.914, 23.328], [7.69, 8.67, 23.753], [8.779, 1.676, 19.929], [4.589, 3.336, 19.614], [5.841, 6.49, 17.897], [4.828, 6.915, 21.743], [10.131, 5.162, 23.693], [4.828, 3.414, 21.744], [2.108, 3.416, 21.931], [10.132, 8.66, 23.696], [1.579, 1.808, 16.04], [3.316, 6.883, 17.961], [5.919, 8.665, 19.955], [8.61, 3.508, 17.946], [6.847, 3.979, 14.462], [0.779, 5.164, 20.057], [7.358, 6.918, 21.943], [4.529, 6.374, 16.252], [7.248, 4.99, 18.428], [2.674, 5.361, 16.029], [0.764, 8.604, 20.036], [5.865, 1.612, 20.122], [8.607, 0.001, 17.884], [1.789, 10.407, 14.81], [5.626, 0.046, 13.223], [8.653, 6.617, 17.826], [10.171, 5.633, 15.752], [5.63, 0.18, 17.782], [1.309, 6.642, 14.583], [0.733, 3.461, 18.118], [7.288, 8.755, 17.781], [8.58, 1.145, 13.65], [6.191, 2.188, 13.785], [8.475, 7.726, 15.56], [10.086, 3.361, 16.18], [3.199, 10.35, 17.649], [3.634, 3.064, 15.822], [3.211, 3.347, 17.977], [7.271, 1.712, 18.301], [4.944, 8.56, 16.546], [4.23, 0.406, 15.323]]}, "structure_after_r2SCAN": {"cell_angstrom": [10.5, 10.5, 29.0], "elements": "Si O Si Si Si O O O O Si O O Si O O O O O Si O O Si O O Si Si O Si O Si O O O O Si O O Si O Si O O O Si Si O Si Si Si O Si O O O Si O O O O O O O O Si O O O O O Si O O Hf O Hf O O O O O O Hf O O O Hf Hf O Hf O O Hf Hf Hf O O Hf O Hf O O Hf Hf Hf O Hf O O O Hf O O Hf Hf Hf O O O O O O Hf O O Hf O O O O O O O O O O Hf O O Hf Hf O O O O La La O O O La O La Ca O O Ca O Ca O Ca O O", "tags": "000010011100010000011100110110011101101110000110110000111001101111001000221212122212212122222111211121122122221122122121122111222221111112111111111111111111111111", "positions_angstrom": [[8.664, 9.329, 6.24], [10.185, 8.838, 6.179], [7.684, 6.596, 6.093], [7.259, 2.282, 8.519], [6.171, 6.667, 12.936], [2.057, 10.131, 6.161], [5.978, 1.662, 7.725], [2.618, 6.203, 11.526], [6.857, 5.22, 12.769], [2.786, 2.325, 9.114], [9.453, 3.037, 5.246], [3.985, 9.291, 7.636], [4.941, 5.082, 6.266], [9.924, 9.975, 9.853], [10.035, 4.465, 7.495], [1.264, 8.725, 8.225], [8.048, 9.364, 7.76], [1.68, 3.224, 8.292], [7.469, 8.053, 8.559], [2.655, 1.547, 10.554], [3.65, 7.313, 9.524], [4.927, 9.633, 16.392], [6.226, 5.941, 5.75], [8.746, 0.332, 5.629], [5.218, 4.306, 9.162], [4.078, 6.487, 10.849], [8.416, 2.32, 7.403], [8.342, 10.206, 10.263], [4.151, 3.131, 9.216], [5.539, 1.998, 6.179], [4.389, 0.881, 5.909], [9.94, 9.21, 13.699], [0.402, 7.479, 10.358], [7.751, 1.089, 9.538], [3.386, 0.126, 6.95], [5.006, 6.636, 14.071], [0.695, 4.96, 9.977], [2.026, 5.938, 6.113], [7.952, 4.894, 15.699], [3.122, 10.486, 10.928], [6.74, 3.678, 9.167], [6.88, 1.986, 5.256], [7.811, 8.13, 5.492], [4.512, 8.522, 8.937], [0.859, 4.606, 8.409], [7.943, -0.022, 11.783], [9.187, 5.907, 15.871], [1.22, 8.806, 6.603], [8.518, 8.532, 14.106], [4.902, 5.155, 10.48], [9.922, 4.499, 5.866], [8.8, 5.603, 5.471], [1.813, 5.718, 7.714], [5.887, 7.891, 8.419], [0.948, 6.137, 11.099], [2.225, 8.064, 15.656], [7.353, 7.81, 13.11], [4.932, 5.23, 7.87], [3.539, 5.602, 5.648], [1.842, 9.561, 10.653], [3.448, -0.043, 12.506], [0.9, 5.006, 5.35], [4.413, 9.754, 10.121], [0.682, 8.94, 9.736], [7.747, 8.638, 10.036], [5.209, 7.287, 11.705], [4.967, 3.49, 5.955], [1.839, 7.519, 5.86], [0.34, 5.892, 12.529], [8.409, 1.913, 5.832], [7.998, 6.759, 7.707], [3.024, 1.074, 8.194], [6.672, 4.676, 21.872], [7.783, 2.927, 21.581], [5.014, 9.952, 19.348], [10.504, 9.924, 21.384], [1.21, 6.382, 17.791], [8.114, 1.178, 23.395], [9.099, 4.695, 19.537], [5.305, 1.174, 23.347], [10.504, 2.92, 21.379], [4.007, 9.924, 22.97], [5.59, 4.201, 15.242], [2.535, 9.923, 21.578], [7.785, 9.929, 21.582], [2.328, 8.126, 17.958], [1.42, 1.174, 21.86], [3.906, 4.666, 19.433], [1.422, 8.174, 21.863], [2.863, 8.175, 23.393], [2.862, 1.176, 23.386], [9.259, 2.924, 22.968], [1.421, 4.673, 21.862], [10.219, 2.92, 19.302], [1.182, 1.216, 19.663], [1.206, 9.908, 17.746], [6.672, 8.178, 21.87], [8.986, 2.845, 14.22], [10.294, 6.424, 19.289], [6.42, 4.71, 19.749], [5.256, 9.927, 21.387], [5.064, 6.455, 19.29], [2.467, 4.67, 18.036], [9.259, 9.926, 22.97], [8.116, 4.675, 23.397], [2.289, 1.21, 17.968], [10.557, 1.175, 23.34], [5.306, 4.675, 23.346], [2.534, 6.424, 21.579], [6.669, 1.177, 21.871], [7.598, 9.738, 14.701], [6.319, 3.031, 17.764], [4.008, 6.423, 22.971], [4.005, 2.924, 22.97], [10.191, 9.941, 19.191], [10.502, 6.423, 21.38], [5.305, 8.174, 23.343], [9.182, 8.115, 19.322], [2.862, 4.674, 23.392], [3.8, 1.07, 19.355], [3.829, 8.223, 19.375], [9.261, 6.424, 22.971], [8.115, 8.18, 23.397], [9.198, 1.21, 19.551], [5.024, 2.848, 19.26], [6.246, 6.044, 17.568], [5.254, 6.424, 21.387], [10.557, 4.672, 23.336], [5.254, 2.924, 21.388], [2.534, 2.926, 21.575], [10.557, 8.169, 23.339], [1.956, 1.423, 15.737], [3.719, 6.435, 17.651], [6.34, 8.18, 19.608], [9.026, 3.065, 17.555], [7.188, 3.73, 14.097], [1.192, 4.678, 19.714], [7.784, 6.428, 21.587], [4.895, 5.958, 15.976], [7.654, 4.531, 18.062], [3.058, 4.863, 15.775], [1.177, 8.142, 19.686], [6.293, 1.131, 19.76], [9.048, -0.47, 17.523], [1.932, 10.008, 14.646], [5.832, -0.223, 13.048], [9.06, 6.184, 17.478], [10.573, 5.275, 15.417], [6.044, -0.293, 17.46], [1.83, 6.207, 14.306], [1.146, 2.999, 17.78], [7.682, 8.292, 17.489], [8.834, 0.829, 13.576], [6.397, 1.928, 13.637], [8.84, 7.372, 15.234], [10.512, 3.031, 15.827], [3.622, 9.845, 17.369], [4.17, 2.55, 15.485], [3.64, 2.851, 17.638], [7.7, 1.245, 17.914], [5.352, 8.106, 16.179], [4.569, 0.016, 15.086]]}, "run_times": ["melt and quench of 2 cells with the learned potential PET-MAD, 64 runs (162 atoms): 2,109 to 5,651 s each on 4 vCPUs (AMD EPYC, Intel Xeon).", "r²SCAN relaxation, 128 runs (162 atoms): 99 to 1,797 s each on 16 vCPUs (AMD EPYC, Intel Xeon).", "HSE06 single point, 4 runs (162 atoms): 420 to 709 s each on 16 vCPUs (AMD EPYC)."]}